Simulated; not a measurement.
{"formula": "Na5IrO6", "space_group": "C2/m", "property": "magnetic ordering temperature, exchange couplings and magnons", "method": {"name": "r²SCAN linear response, with a classical Monte Carlo", "program": "The DFT code and UppASD 6.0.2"}, "notes": ["These values belong to the calculated collinear order, which may well not be the real one, and another order would have others.", "The spins are turned slightly, with all the electrons free to relax, and the energy is mapped on E = −Σ J e·e over pairs of unit vectors, so a positive J favours parallel spins.", "The Curie–Weiss temperature is much rougher than an ordering temperature, and can have the wrong sign where couplings compete.", "A coupling's neighbours are the number of such pairs that an atom of its first site has, on average.", "An element's sites are numbered as they come in the structure.", "The values leave out spin–orbit coupling.", "The remaining notes are on the crystal's structure and ground state.", "Without a U, r²SCAN can turn an insulating oxide or halide with moments into a metal.", "The magnetic orders were compared without spin–orbit coupling, which is strong on Ir, and can change which is lowest.", "r²SCAN can give a metal moments that are too large, or that the real one lacks, and can choose the wrong order."], "caution": "Some of these results are doubtful; see the notes after them.", "structure": {"cell": {"a": 5.638, "b": 9.69, "c": 5.548, "beta": 110.56}, "sites": [["Na", "2a", 0, 0, 0], ["Na", "4g", 0, 0.3257, 0], ["Na", "4h", 0, 0.1668, 0.5], ["Ir", "2d", 0, 0.5, 0.5], ["O", "4i", 0.2957, 0, 0.7085], ["O", "8j", 0.212, 0.3596, 0.7169]], "relaxed_in": "r²SCAN", "starting_structure": "a calculated one from the Open Quantum Materials Database"}, "values": {"curie_temperature_K": 111, "mean_field_temperature_K": 165, "curie_weiss_temperature_K": 165, "model_keeps_the_order": true, "magnon_bandwidth_meV": 79, "spin_wave_stiffness_meV_Å2": 135, "exchange_stiffness_pJ_per_m": 0.76, "mean_spins_with_what_they_induce_μB": {"Ir": 2.0}, "chief_couplings": [{"pair": "Ir–Ir", "distance_Å": 5.55, "neighbours": 2, "J_meV": 10.6}, {"pair": "Ir–Ir", "distance_Å": 5.61, "neighbours": 4, "J_meV": 4.2}, {"pair": "Ir–Ir", "distance_Å": 5.64, "neighbours": 2, "J_meV": 4.2}, {"pair": "Ir–Ir", "distance_Å": 6.37, "neighbours": 2, "J_meV": 1.4}, {"pair": "Ir–Ir", "distance_Å": 7.16, "neighbours": 4, "J_meV": -0.38}, {"pair": "Ir–Ir", "distance_Å": 9.75, "neighbours": 4, "J_meV": -0.3}]}, "ground_state": {"method": "r²SCAN", "program": "dft", "energy_above_hull_meV_per_atom": 0, "magnetic_order": "ferromagnetic"}, "notes_on_the_results": {"notes": ["An oxide or a halide without a gap is often a false metal, whose couplings can be far from the real crystal's.", "In this calculation it is a metal. The moments on O1 (0.13 μB) and O2 (0.14 μB) count as induced, and not as spins. Induced moments are by Hirshfeld's partitioning.", "All of one atom's couplings add up to: Ir +42.6 meV. The model fades them out between 12 and 24 Å, and each sum is of the faded ones, though the chief couplings are given whole.", "In the model this order is stable against every small turn, so no spiral, canting or other order lies lower.", "The magnons are from linear spin-wave theory without anisotropy. Their stiffness is the geometric mean of three principal values that run from 68 to 300 meV Å². The higher magnons would be broadened by the electrons' spin flips.", "The response is on a k-mesh of 600 points, with a smearing of 0.1 eV.", "A metal's distant couplings converge slowly. In our test on 142 metals of up to 16 atoms, by the force theorem, a k-mesh 1.5 times as fine, with the couplings faded out by 36 Å, changed the mean-field temperature by a median 1%. It changed those stiffnesses and magnon speeds that we would give as values by a median 3%, and one in ten by over 14%, and it reversed the order's stability against small turns in 9 of the metals."]}, "run_times": {"this_property": ["r²SCAN single point (12 atoms, 5×5×5 k-mesh, spin-polarised, light settings): 18 s on 4 vCPUs (Intel Xeon).", "r²SCAN single point with exchange couplings (12 atoms, 600 k-points, spin-polarised): 5.5 min on 8 vCPUs (Intel Xeon).", "UppASD, classical Heisenberg Monte Carlo temperature scan with the model's ground state and spin waves (1 spin and 201 couplings per cell, supercells of some thousands of spins): 2.2 min on 2 vCPUs (Intel Xeon).", "Together these used 49 vCPU-minutes."]}}